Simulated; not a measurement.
{"formula": "Cs4TcSiS6", "space_group": "P1", "property": "effective masses", "method": {"name": "r²SCAN+rVV10 without spin–orbit coupling or phonons, as the bare bands' conductivity masses, averaged over each edge's carriers at 300 K", "program": "The DFT code and BoltzTraP2 26.3.1"}, "notes": ["A carrier's mass is the harmonic mean over directions.", "The distance to the next band is the least at one k-point, among the states within 0.1 eV of the edge.", "The moments are held in their order, which a real crystal may have lost at 300 K. Another order, even of nearly the same energy, can halve or double a heavy mass.", "Values are capped at 50 mₑ. A heavier mass is only rough, and the interpolation's noise can make it far too light.", "The remaining notes are on the crystal's structure and ground state.", "Without a U, the gap in r²SCAN+rVV10 of a compound with moments on an open d shell can be several times too narrow.", "r²SCAN+rVV10 can choose the wrong magnetic order, or give one to a crystal that really has none."], "caution": "Some of these results are doubtful; see the notes after them.", "structure": {"cell": {"a": 7.097, "b": 7.634, "c": 9.098, "alpha": 71.04, "beta": 67, "gamma": 62.13}, "sites": [["Cs", "1a", 0, 0, 0], ["Cs", "1a", 0.1611, 0.3775, 0.2986], ["Cs", "1a", 0.3733, 0.7769, 0.4746], ["Cs", "1a", 0.773, 0.6222, 0.8316], ["Tc", "1a", 0.6932, 0.1469, 0.4655], ["Si", "1a", 0.4567, 0.2471, 0.8387], ["S", "1a", 0.2873, 0.5419, 0.8834], ["S", "1a", 0.354, 0.2012, 0.6579], ["S", "1a", 0.4666, 0.0229, 0.044], ["S", "1a", 0.6852, 0.3788, 0.2492], ["S", "1a", 0.7867, 0.1996, 0.6576], ["S", "1a", 0.8705, 0.8391, 0.4178]], "relaxed_in": "r²SCAN+rVV10", "starting_structure": "a calculated one from the Open Quantum Materials Database"}, "values": {"electron_mass_mₑ": 10, "electron_masses_by_direction_mₑ": {"at 12° from [10−1]": 7.8, "at 14° from b": 8.7, "at 21° from [1−11]": 18}, "electron_density_of_states_mass_mₑ": 5.0, "effective_density_of_conduction_states_at_300_K_per_cm3": 2.8e+20, "distance_to_the_next_conduction_band_of_its_spin_eV": 0.01, "hole_mass_mₑ": 27, "hole_masses_by_direction_mₑ": {"at 4° from b": 15, "at 2° from [10−1]": 25, "at 18° from [1−11]": "over 50"}, "hole_density_of_states_mass_mₑ": 11, "effective_density_of_valence_states_at_300_K_per_cm3": 8.8e+20, "distance_to_the_next_valence_band_of_its_spin_eV": 0.16}, "ground_state": {"method": "r²SCAN+rVV10", "program": "dft", "energy_above_hull_meV_per_atom": 61, "magnetic_order": "antiferromagnetic"}, "notes_on_the_results": {"notes": ["Holes: 14.7 mₑ at 4° from b, 25.1 at 2° from [10−1] and 270 at 18° from [1−11], with a harmonic mean of 26.9. Their density-of-states mass, with all bands and valleys, is 10.7 mₑ. At the edge's own wavevector, the next band of its spin lies 0.21 eV lower. Among the states within 0.1 eV of the edge, that vertical distance falls to about 0.16 eV.", "The gap of these bands, 1.12 eV, is well under HSE06's, 1.99, so their edges may be other states than the real ones, or have other shapes.", "The magnetic cell is twice as large as the crystal's primitive cell. That folds the bands, so the next band can be the same one, brought from another wavevector.", "A check of the slopes at some points suggests that the interpolation makes the electrons about 11% too heavy.", "The remaining notes are on the crystal's structure and ground state.", "The crystal's structure is within 0.1 Å of space group Cm.", "The spins lie 7.1 Å or more apart and hardly couple, so they would be paramagnetic at all but the lowest temperatures."], "on_the_method": {"known_error": "We have no test on magnets or on bands as narrow as its electrons' and holes', whose masses depend strongly on the functional, and whose real carriers often hop as small polarons."}}, "run_times": {"this_property": ["r²SCAN+rVV10 single point with band energies, 5 runs (24 atoms, 60 k-points, spin-polarised): from 29 s (bands at 14 k-points) to 15 min (bands at 320 k-points) on 16 vCPUs, summing to 22 min.", "BoltzTraP2, band interpolation and Boltzmann transport (24 atoms, 14 bands, 205 irreducible k-points): 5 s on 4 vCPUs (AMD EPYC).", "Together these used 5.9 vCPU-hours."]}}